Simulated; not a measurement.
{"material": "amorphous SiO₂/largely crystalline HfO₂ with an oxide layer of 75% Pa and 25% Eu", "family": "dipole layers between amorphous silica and largely crystalline hafnia", "design": {"dopant": "Pa", "codopant": "Eu", "share": 25}, "added_cations_1e14_per_cm2": {"Eu": 1.81, "Pa": 5.44}, "method": "Learned potentials made this structure. NEP89 quenched the two films, and PET-MAD relaxed them, and then, with every mass set to 25 u, melted the middle of the stack at 5000 K, held it at 3200 K for 4.5 ps, cooled it to 1400 K in 9 ps and then to 100 K, and relaxed it. r²SCAN in VASP at 420 eV (PAW, Γ point, dipole correction) then relaxed it for up to 12 steps, towards 0.12 eV/Å. Atoms tagged 0 stayed where the potentials put them, and those tagged 2 moved as one body. A threshold shift is the vacuum step of a blank, which is the same stack with a layer of HfO₂, less this stack's. The learned potential is poor for open 4f shells, so it melted Y in place of Eu, and only the DFT relaxation tells the two apart. There Eu is trivalent, with its 4f electrons held in the core, so their levels are left out of the gap. Our DFT code has no PAW file of Eu, Gd or Yb with 4f in the core, so VASP calculated these cells. The undoped ones are our DFT code's.", "check_against_measurements": "This method missed its check: for six elements, differences between mean shifts were 0.32 V off, where 0.25 was allowed and predicting no change gives 0.44. That supports a large change's direction, and not its size. The other quantities are unchecked. No measured shift was compared for Eu. No measured shift was compared for Pa.", "limits": "There is no silicon channel, gate metal or fixed charge, and the layer was put at the interface by hand. The potentials have no explicit long-range electrostatics. PET-MAD's energies favour large dipoles more than r²SCAN's do, so it probably exaggerates differences between layers. The slab's free faces can set its gap. The melt's height is fixed by an assumed volume for each oxide, which the added thickness mostly repeats.", "note": "This is one small glass. Its step scatters from glass to glass by 0.6 to 1.2 V, depending on the layer, so only the mean of many is a prediction. A state's shares are of its weight inside VASP's PAW spheres, and another division would give other shares.", "zero_of_the_shifts": "The blank only adds HfO₂ to HfO₂, which should shift nothing, yet its vacuum step lies 0.26 ± 0.05 V from that of the stack with no layer, for an unknown cause. So the zero of these shifts is unsure by about that much, and those from the blank were mostly more negative than the measured ones.", "threshold_shift_of_all_cells_V": {"mean": -0.34, "standard_error": 0.055, "cells": 128, "mean_from_the_stack_with_no_layer": -0.075}, "r2SCAN": {"vacuum_step_hafnia_less_silica_eV": -1.869, "slab_gap_eV": 2.9, "highest_filled_state_shares": {"Si": 0.01, "O": 0.91, "Hf": 0.01, "Pa": 0.07, "Eu": 0.0}, "lowest_empty_state_shares": {"Si": 0.0, "O": 0.02, "Hf": 0.01, "Pa": 0.97, "Eu": 0.0}, "threshold_shift_V": 0.343, "largest_force_left_eV_per_angstrom": 0.734, "dopants": {"Eu": {"effective_coordination_number": 6.07, "oxygen_bond_angstrom": 2.36, "share_of_its_oxygens_on_Si": 0.14, "share_of_its_oxygens_on_Hf": 0.64}, "Pa": {"effective_coordination_number": 5.71, "oxygen_bond_angstrom": 2.197, "share_of_its_oxygens_on_Si": 0.29, "share_of_its_oxygens_on_Hf": 0.57}}, "Si_O_Si_bridges": 41, "oxygens_on_one_Si": 14, "O_O_bonds": 0}, "structure_from_the_learned_potentials": {"cell_angstrom": [10.5, 10.5, 30.0], "elements": "Si Si O O Si O Si O Si Si O O O O O O Si O O Si O O Si O O O O O Si O O O O Si O O Si Si O O Si O Si Si O O Si Si O O O O O O Si O O O O O O O Si O O Si O Si Si O O Si O O O Hf Hf O Hf Hf O Hf Hf O O O O O O Hf O O O O O O O O O Hf Hf O O O Hf Hf O O O Hf O O O O Hf O Hf O O Hf Hf O Hf Hf Hf Hf O O O O O Hf O Hf O O O O O Hf O O O Hf O O O O O O O O O O Pa O Pa O Pa O O O Eu Pa Pa O O Eu Pa O", "tags": "10101111000111100010000110110000000110011110001110101001110001100001000111221222111212212211122122212112111212222121112212112121112222112121112211111111111111111111111111", "positions_angstrom": [[9.021, 4.39, 17.324], [3.743, 7.962, 6.347], [8.649, 7.008, 12.799], [6.683, 7.696, 8.242], [0.57, 4.261, 14.84], [1.268, 7.858, 9.662], [5.464, 8.257, 11.318], [2.696, 5.602, 9.394], [7.82, 4.75, 7.4], [2.595, 2.684, 7.677], [5.491, 1.182, 6.514], [9.83, 4.386, 18.805], [4.958, 3.035, 12.815], [8.428, 2.165, 12.794], [3.896, 8.085, 11.659], [7.615, 5.301, 8.919], [2.109, 6.927, 8.657], [10.08, 1.79, 8.513], [6.092, 6.968, 10.56], [6.416, 6.373, 9.127], [4.412, 10.348, 8.476], [3.906, 3.559, 7.996], [4.159, 0.345, 6.939], [5.886, 9.61, 10.524], [6.113, 7.882, 12.816], [9.396, 4.462, 7.237], [4.063, 5.46, 12.951], [4.505, 1.272, 10.821], [6.806, 7.455, 6.63], [1.114, 6.364, 7.525], [6.284, 1.548, 9.01], [2.072, 2.208, 9.113], [2.573, 7.153, 5.495], [4.028, 4.717, 9.117], [5.128, 5.672, 8.464], [7.888, 5.597, 17.455], [10.439, 8.796, 9.587], [6.64, 1.864, 7.444], [7.368, 5.939, 6.375], [6.575, 5.191, 12.361], [10.028, 2.354, 12.632], [7.098, 4.032, 19.588], [9.442, 8.432, 12.452], [9.496, 8.738, 6.702], [3.752, 9.564, 6.047], [1.523, 3.654, 7.003], [4.507, 1.493, 12.438], [0.649, 1.504, 9.684], [4.646, 4.304, 10.573], [0.493, 5.216, 5.307], [8.462, 9.576, 13.075], [6.892, 3.44, 7.167], [0.139, 1.131, 13.485], [9.544, 8.254, 8.264], [1.056, 6.641, 5.933], [9.445, 8.522, 10.819], [0.574, 10.34, 9.753], [0.167, 2.195, 11.092], [3.296, 7.754, 7.912], [2.926, 1.389, 6.786], [8.011, 1.134, 7.047], [8.492, 2.906, 17.043], [5.105, 4.492, 12.129], [10.473, 7.84, 5.75], [5.292, 7.533, 6.015], [9.605, 1.288, 7.019], [10.063, 10.273, 6.637], [5.3, 0.429, 9.719], [0.107, 3.94, 6.299], [7.954, 8.522, 6.16], [10.096, 2.412, 5.911], [7.116, 6.553, 13.129], [4.515, 3.43, 18.612], [0.311, 2.679, 20.854], [1.896, 4.024, 22.876], [8.616, 0.522, 24.258], [5.964, 6.487, 16.422], [4.614, 7.528, 22.682], [3.369, 0.525, 24.267], [6.03, 2.274, 23.157], [8.621, 5.762, 20.892], [1.637, 10.354, 13.465], [9.992, 7.298, 20.551], [9.867, 4.027, 22.672], [3.465, 5.642, 20.273], [9.866, 0.526, 22.675], [4.665, 2.278, 24.634], [1.741, 2.858, 18.242], [4.615, 0.528, 22.68], [0.783, 5.775, 23.157], [3.555, 9.491, 13.915], [5.558, 6.884, 18.65], [0.726, 5.692, 20.986], [9.864, 7.526, 22.672], [1.895, 7.527, 22.877], [5.804, 2.267, 21.089], [9.913, 2.277, 24.632], [7.473, 9.276, 24.681], [7.473, 5.77, 24.686], [3.179, 1.709, 19.097], [6.03, 9.275, 23.159], [10.05, 4.817, 16.084], [7.166, 8.206, 16.717], [2.222, 2.275, 24.693], [1.748, 9.295, 19.177], [10.264, 0.748, 20.513], [2.387, 0.254, 17.797], [2.224, 9.275, 24.692], [0.266, 9.222, 20.961], [3.368, 7.525, 24.269], [7.145, 0.524, 22.866], [4.615, 4.032, 22.682], [1.895, 0.525, 22.879], [1.721, 0.134, 15.415], [0.782, 2.274, 23.161], [8.432, 7.844, 19.354], [7.29, 6.094, 19.377], [5.917, 5.85, 21.049], [9.914, 9.271, 24.632], [8.619, 7.521, 24.258], [8.98, 3.729, 20.628], [7.472, 2.272, 24.68], [1.799, 4.468, 19.722], [6.458, 0.484, 20.29], [0.781, 9.274, 23.16], [4.56, 7.416, 20.467], [7.145, 4.025, 22.867], [1.818, 0.64, 20.176], [8.421, 1.704, 20.536], [10.093, 8.038, 16.423], [7.142, 7.523, 22.874], [3.368, 4.024, 24.268], [9.914, 5.772, 24.629], [8.618, 4.022, 24.256], [5.002, 0.792, 18.974], [0.633, 7.569, 18.899], [4.665, 5.776, 24.644], [9.148, 0.274, 15.909], [2.222, 5.775, 24.688], [4.937, 4.042, 20.5], [3.946, 6.005, 15.86], [3.992, 1.966, 16.528], [4.667, 9.277, 24.638], [6.028, 5.772, 23.165], [5.961, 9.153, 20.967], [1.434, 3.069, 15.532], [10.423, 3.755, 13.432], [4.893, 8.251, 15.69], [6.439, 0.911, 15.801], [5.659, 4.296, 16.471], [3.036, 3.116, 20.593], [7.448, 0.251, 18.56], [5.687, 0.597, 13.12], [10.276, 0.027, 18.579], [1.252, 6.888, 16.7], [2.131, 8.039, 15.131], [3.557, 3.938, 16.414], [3.108, 8.654, 20.372], [8.625, 9.31, 17.466], [2.182, 5.317, 17.856], [6.805, 6.284, 14.68], [2.772, 8.32, 17.59], [0.526, 1.409, 16.759], [7.6, 0.642, 14.172], [3.644, 7.339, 13.749], [0.475, 8.728, 12.928], [1.536, 5.544, 14.747], [6.352, 2.321, 17.495], [3.597, 9.787, 16.137], [2.96, 1.222, 12.837]]}, "structure_after_r2SCAN": {"cell_angstrom": [10.5, 10.5, 30.0], "elements": "Si Si O O Si O Si O Si Si O O O O O O Si O O Si O O Si O O O O O Si O O O O Si O O Si Si O O Si O Si Si O O Si Si O O O O O O Si O O O O O O O Si O O Si O Si Si O O Si O O O Hf Hf O Hf Hf O Hf Hf O O O O O O Hf O O O O O O O O O Hf Hf O O O Hf Hf O O O Hf O O O O Hf O Hf O O Hf Hf O Hf Hf Hf Hf O O O O O Hf O Hf O O O O O Hf O O O Hf O O O O O O O O O O Pa O Pa O Pa O O O Eu Pa Pa O O Eu Pa O", "tags": "10101111000111100010000110110000000110011110001110101001110001100001000111221222111212212211122122212112111212222121112212112121112222112121112211111111111111111111111111", "positions_angstrom": [[9.151, 4.084, 17.228], [3.743, 7.962, 6.347], [8.775, 6.861, 12.783], [6.683, 7.696, 8.242], [0.735, 3.988, 14.871], [1.253, 7.81, 9.688], [5.551, 8.301, 11.296], [2.708, 5.608, 9.4], [7.82, 4.75, 7.4], [2.595, 2.684, 7.677], [5.491, 1.182, 6.514], [9.954, 3.972, 18.691], [4.991, 2.992, 12.772], [8.72, 1.855, 12.937], [4.045, 8.261, 11.866], [7.615, 5.301, 8.919], [2.109, 6.927, 8.657], [10.08, 1.79, 8.513], [6.017, 6.952, 10.542], [6.416, 6.373, 9.127], [4.412, 10.348, 8.476], [3.906, 3.559, 7.996], [4.159, 0.345, 6.939], [6.001, 9.606, 10.46], [6.328, 7.831, 12.726], [9.396, 4.462, 7.237], [4.239, 5.485, 12.881], [4.553, 1.201, 10.844], [6.806, 7.455, 6.63], [1.114, 6.364, 7.525], [6.284, 1.548, 9.01], [2.072, 2.208, 9.113], [2.573, 7.153, 5.495], [4.028, 4.717, 9.117], [5.128, 5.672, 8.464], [8.006, 5.268, 17.407], [10.437, 8.763, 9.581], [6.64, 1.864, 7.444], [7.368, 5.939, 6.375], [6.714, 5.07, 12.219], [10.328, 2.039, 12.713], [7.215, 3.719, 19.494], [9.506, 8.346, 12.432], [9.496, 8.738, 6.702], [3.752, 9.564, 6.047], [1.523, 3.654, 7.003], [4.618, 1.418, 12.454], [0.684, 1.43, 9.646], [4.668, 4.25, 10.537], [0.493, 5.216, 5.307], [8.497, 9.404, 13.166], [6.892, 3.44, 7.167], [0.508, 0.852, 13.565], [9.544, 8.254, 8.264], [1.056, 6.641, 5.933], [9.408, 8.518, 10.806], [0.596, 10.281, 9.644], [0.291, 1.992, 11.133], [3.296, 7.754, 7.912], [2.926, 1.389, 6.786], [8.011, 1.134, 7.047], [8.586, 2.63, 16.847], [5.176, 4.436, 12.067], [10.473, 7.84, 5.75], [5.292, 7.533, 6.015], [9.605, 1.288, 7.019], [10.063, 10.273, 6.637], [5.335, 0.409, 9.7], [0.107, 3.94, 6.299], [7.954, 8.522, 6.16], [10.096, 2.412, 5.911], [7.23, 6.416, 13.023], [4.616, 3.178, 18.548], [0.414, 2.326, 20.781], [2.013, 3.723, 22.754], [8.733, 0.222, 24.136], [6.095, 6.271, 16.456], [4.731, 7.228, 22.561], [3.486, 0.224, 24.146], [6.147, 1.974, 23.036], [8.818, 5.429, 20.749], [1.958, 9.954, 13.574], [10.18, 7.014, 20.409], [9.984, 3.726, 22.55], [3.651, 5.39, 20.162], [9.982, 0.225, 22.554], [4.782, 1.978, 24.512], [2.018, 2.616, 18.203], [4.732, 0.228, 22.558], [0.9, 5.474, 23.036], [4.058, 9.523, 14.182], [5.745, 6.644, 18.592], [0.89, 5.408, 20.859], [9.981, 7.226, 22.551], [2.012, 7.226, 22.756], [5.885, 1.957, 20.954], [10.03, 1.977, 24.51], [7.59, 8.975, 24.56], [7.589, 5.47, 24.565], [3.321, 1.437, 19.2], [6.147, 8.974, 23.038], [10.154, 4.572, 16.009], [7.484, 7.774, 16.644], [2.339, 1.975, 24.572], [1.882, 9.042, 18.996], [10.377, 0.423, 20.422], [2.683, 0.086, 17.81], [2.34, 8.975, 24.571], [0.414, 8.913, 20.852], [3.484, 7.224, 24.148], [7.262, 0.224, 22.744], [4.732, 3.732, 22.56], [2.012, 0.224, 22.758], [2.052, -0.19, 15.489], [0.899, 1.974, 23.04], [8.576, 7.531, 19.299], [7.458, 5.792, 19.322], [6.081, 5.562, 20.946], [10.031, 8.971, 24.51], [8.736, 7.221, 24.137], [9.125, 3.397, 20.535], [7.588, 1.972, 24.559], [1.998, 4.266, 19.608], [6.6, 0.182, 20.184], [0.898, 8.974, 23.039], [4.726, 7.157, 20.386], [7.262, 3.724, 22.746], [1.92, 0.335, 20.131], [8.531, 1.389, 20.428], [10.339, 7.876, 16.211], [7.258, 7.222, 22.752], [3.484, 3.724, 24.147], [10.031, 5.472, 24.507], [8.735, 3.722, 24.135], [5.158, 0.527, 18.802], [0.738, 7.342, 18.721], [4.782, 5.475, 24.522], [9.206, 0.029, 15.88], [2.339, 5.475, 24.567], [5.089, 3.775, 20.42], [4.04, 5.929, 15.883], [4.214, 1.813, 16.307], [4.784, 8.977, 24.517], [6.145, 5.472, 23.044], [6.082, 8.868, 20.862], [1.604, 2.811, 15.568], [10.653, 3.488, 13.454], [5.146, 8.088, 15.893], [6.373, 0.414, 15.894], [5.713, 4.147, 16.456], [3.161, 2.914, 20.57], [7.63, -0.203, 18.549], [5.927, 0.653, 13.106], [10.479, -0.277, 18.474], [1.584, 6.828, 16.396], [2.313, 7.815, 14.534], [3.584, 3.802, 16.478], [3.273, 8.358, 20.134], [8.863, 8.944, 17.42], [2.302, 5.122, 17.76], [6.65, 6.181, 14.525], [2.817, 8.219, 17.309], [0.74, 1.078, 16.644], [7.724, 0.486, 14.245], [4.214, 7.299, 13.915], [0.519, 8.659, 12.846], [1.804, 5.187, 14.86], [6.453, 2.162, 17.465], [4.234, 10.006, 16.227], [3.148, 0.976, 12.933]]}, "run_times": ["melt and quench of 2 cells with the learned potential PET-MAD, 64 runs (170 atoms): 2,748 to 5,863 s each on 4 vCPUs (AMD EPYC, Intel Xeon).", "r²SCAN relaxation in VASP, 128 runs (170 atoms): 1,240 to 6,112 s each on 16 vCPUs (AMD EPYC, Intel Xeon).", "HSE06 single point in VASP, 4 runs (170 atoms): 1,778 to 3,280 s each on 16 vCPUs (AMD EPYC)."]}